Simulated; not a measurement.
{"formula": "TeBrO3F5", "space_group": "P2_1/c", "property": "relaxed structure and formation energy", "method": {"name": "r²SCAN+rVV10", "program": "dft", "known_error": "On crystals of molecules or chains in our tests, it missed measured formation enthalpies by 0.07 eV per atom and volumes by 3% on average; but in 131 F-rich crystals, r²SCAN+rVV10, mostly without a U, made every volume smaller than the measured one, by 6% on average. Its competing phases and elements may have used any of our builds. Put on one zero, their energies agreed within 0.13 meV per atom in nine of ten, but about one magnetic run in fifty ended in another state."}, "notes": ["A learned potential took the relaxation's first steps, and DFT finished it. No distortion of lower symmetry was looked for, except any that an order of spins or orbitals brings, so the crystal may be unstable against one.", "The values with spin–orbit coupling rest on a further run, with no atom moved. All the others leave it out.", "The hull is built from a list of measured and predicted phases of these elements, in the same method. Most of those were relaxed by a learned potential and then loosely by DFT, which in a few left the potential's cell as it was.", "The cohesive energy is relative to free atoms, and not to free molecules.", "A label such as O1 counts that element's sites, in the structure's order.", "Our list of phases has no other structure of this formula, so none was compared.", "In a crystal of molecules, the gap in r²SCAN+rVV10 was typically 35 to 45% narrower than by G₀W₀ in our tests."], "structure": {"cell": {"a": 5.048, "b": 5.973, "c": 19.235, "beta": 90.88}, "sites": [["Te", "4e", 0.2504, 0.2145, 0.4111], ["Br", "4e", 0.251, 0.1693, 0.7383], ["O", "4e", 0.0616, 0.7215, 0.7579], ["O", "4e", 0.3923, 0.1767, 0.3214], ["O", "4e", 0.3897, 0.165, 0.1844], ["F", "4e", 0.0632, 0.5729, 0.116], ["F", "4e", 0.1028, 0.013, 0.8864], ["F", "4e", 0.1097, 0.2429, 0.4981], ["F", "4e", 0.3901, 0.56, 0.9354], ["F", "4e", 0.4483, 0.6429, 0.5568]], "relaxed_in": "r²SCAN+rVV10", "before_relaxation": {"source": "a calculated one from the Materials Project", "space_group": "P2_1/c", "cell": {"a": 5.43, "b": 6.403, "c": 20.172, "beta": 90.3}, "sites": [["Te", "4e", 0.2476, 0.2183, 0.4093], ["Br", "4e", 0.2461, 0.1702, 0.7411], ["O", "4e", 0.0472, 0.7268, 0.7581], ["O", "4e", 0.3829, 0.1866, 0.322], ["O", "4e", 0.3953, 0.1809, 0.1898], ["F", "4e", 0.047, 0.5829, 0.1164], ["F", "4e", 0.105, 0.0235, 0.8864], ["F", "4e", 0.1149, 0.2429, 0.494], ["F", "4e", 0.3836, 0.5407, 0.9324], ["F", "4e", 0.4692, 0.6453, 0.5599]]}}, "values": {"formation_energy_eV_per_atom": -1.251, "energy_above_hull_meV_per_atom": 131, "cohesive_energy_eV_per_atom": 2.95, "band_gap_eV": 3.09, "gap_is_direct": false, "least_direct_gap_eV": 3.23, "density_g_per_cm3": 4.01, "volume_Å3_per_atom": 14.5, "magnetic_order": "none", "formation_energy_with_spin_orbit_eV_per_atom": -1.243, "band_gap_with_spin_orbit_eV": 3.09, "least_direct_gap_with_spin_orbit_eV": 3.22, "dimensions_of_bonding": 0, "is_polar": false, "nearest_neighbours_Å": {"Br–O": 1.6, "Te–F": 1.84, "Te–O": 1.89}, "neighbours": {"Te": "5 F (3 at 1.84, 1 at 1.85 and 1 at 1.86 Å) and 1 O at 1.89 Å [TeF₅O octahedron]", "Br": "3 O (1 at 1.60, 1 at 1.61 and 1 at 1.97 Å, the nearest two 110° apart)", "O1 and O3": "1 Br at 1.60 to 1.61 Å", "O2": "1 Te at 1.89 Å and 1 Br at 1.97 Å (Te–O–Br 123°)", "F1, F2, F3, F4 and F5": "1 Te at 1.84 to 1.86 Å"}, "lowest_mixture_of_other_formulas": [{"formula": "TeF6", "space_group": "Pnma", "share_of_atoms": 0.583, "formation_energy_eV_per_atom": -2.224, "structure_is_from": "the Materials Project"}, {"formula": "O2", "space_group": "C2/m", "share_of_atoms": 0.25, "formation_energy_eV_per_atom": -0.068, "structure_is_from": "the Materials Project"}, {"formula": "Br2", "share_of_atoms": 0.1}, {"formula": "TeO3", "space_group": "R-3c", "share_of_atoms": 0.067, "formation_energy_eV_per_atom": -1.014, "structure_is_from": "the Materials Project"}], "energy_above_that_mixture_meV_per_atom": 131}, "notes_on_the_results": {"notes": ["Through its 1 O and 5 F, Te shares a corner with 1 Br. Through its 3 O, Br shares a corner with 1 Te.", "The strongest bonds, judged by their lengths, form separate TeO₃BrF₅ groups, and the shortest contact between those is F–F at 2.80 Å.", "The formation energy is relative to trigonal Te, solid Br₂, O₂ molecules and F₂ molecules.", "The relaxed crystal is itself among the listed phases, one from the Materials Project, and the Materials Project or the COD lists a sample in its space group.", "No moments survive from a start with parallel spins.", "The band gap is indirect, from Γ to the zone-boundary point k = (0.5, 0, 0). The least direct gap lies at the zone-boundary point k = (0.5, 0, 0). Here k is in the reciprocal axes of the conventional cell."]}, "run_times": {"relaxation_and_ground_state": ["The learned potential PET-MAD, first guess at the structure, which DFT may not use (40 atoms): 18 s on 4 vCPUs (AMD EPYC).", "r²SCAN+rVV10 single point (40 atoms, 16 k-points, spin-polarised): 20 s on 16 vCPUs (Intel Xeon).", "r²SCAN+rVV10 single point (40 atoms, 12 k-points): 35 s on 4 vCPUs (Intel Xeon).", "r²SCAN+rVV10 relaxation, 2 runs (40 atoms): 28 s (64 k-points, 2 steps) and 46 s (16 k-points, 11 steps) on 16 vCPUs (Intel Xeon).", "r²SCAN+rVV10 single point with band energies, 2 runs (40 atoms, 16 k-points): 12 s (bands at 10 k-points) and 15 s (bands at 36 k-points) on 16 vCPUs.", "r²SCAN+rVV10+SOC single point with band energies (40 atoms, 12 k-points, bands at 14 k-points): 43 s on 16 vCPUs (Intel Xeon).", "Together these used 47 vCPU-minutes."]}}